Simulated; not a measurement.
{"formula": "Ba4Nb2TeO12", "space_group": "R3m", "property": "point defect", "of": {"defect": "K on Ba's site", "site": ["Ba", "3a", 0, 0, 0.1478]}, "method": {"name": "r²SCAN supercell at one k-point, searched from several starting structures in PBEsol, corrected for its size, and set against HSE06's band edges", "program": "VASP 6.6.1, with our DFT code for the band edges and the permittivity, and pydefect 0.10.1 for the correction", "known_error": "Twenty-four acceptors' levels were 0.26 eV from measured ones on average, and mostly too deep, and localised holes were up to 0.8 eV too deep; formation energies were 0.5 eV off for Schottky and Frenkel pairs, nearly all in halides, and a like calculation of neutral oxygen vacancies was 0.8 eV off."}, "notes": ["Only the nearest neighbours are listed, so longer bonds may be left out. In such a compound of Nb, HSE06's gap may be too wide as well as too narrow, and the levels' depths err with it. The edges' error also passes into the formation energies of charged states, and of those with a shallow or localised carrier.", "The remaining notes are on the crystal's structure and ground state.", "In a wide-gap oxide of Ti, V, Nb, Ta, Mo or W, the gap in r²SCAN is typically 0 to 15% below the measured edge of absorption, by our tests."], "caution": "Some of these results are doubtful; see the notes after them.", "values": {"host_band_gap_eV": 4.43, "stable_charges": [0, -1], "further_charges_may_be_stable": true, "transition_levels": [{"charges": "0/-1", "above_valence_band_eV": 0.91, "below_conduction_band_eV": 3.52, "kind": "hole localised at the defect"}], "formation_energy_with_fermi_level_at_valence_band_top_eV": {"+1": 2.19, "0": 1.66, "-1": 2.57}, "formation_energy_with_fermi_level_in_mid_gap_eV": 0.35, "growth_for_these_energies": {"favours_the_defect": "most", "chemical_potentials_from_elements_at_0_K_eV": {"K": -2.56, "Ba": -5.57}, "in_equilibrium_with": ["O₂ gas at 1000 K and 1 bar", "solid Ba₅Nb₄O₁₅ from the Materials Project", "solid Ba₃Te₂O₉ from the Materials Project", "solid K₂Ba₂Te₂O₉ from OQMD", "solid Ba₂Nb₂TeO₁₀ from the Materials Project"]}, "unpaired_electrons": {"0": 1, "-1": 0}, "capture_of_a_carrier": {"charge_before": 0, "captures": "electron", "zero_phonon_line_eV": 3.52, "relaxation_energy_eV": 1.11, "mean_phonon_energy_meV": 55, "huang_rhys_factor": 20.3, "classical_barrier_to_nonradiative_capture_eV": 1.31, "emission_peak_if_radiative_eV": 2.41, "emission_width_at_300_K_eV": 0.65}}, "structure": {"cell": {"a": 5.793, "c": 28.393}, "sites": [["Ba", "3a", 0, 0, 0], ["Ba", "3a", 0, 0, 0.1478], ["Ba", "3a", 0, 0, 0.4228], ["Ba", "3a", 0, 0, 0.576], ["Nb", "3a", 0, 0, 0.2854], ["Nb", "3a", 0, 0, 0.8642], ["Te", "3a", 0, 0, 0.7063], ["O", "9b", 0.161, 0.839, 0.7402], ["O", "9b", 0.1695, 0.8305, 0.5023], ["O", "9b", 0.1711, 0.8289, 0.9172], ["O", "9b", 0.1721, 0.8279, 0.3299]], "relaxed_in": "r²SCAN", "starting_structure": "a guess, made by putting other elements into another crystal's structure, and relaxing or resizing it with learned potentials"}, "ground_state": {"method": "r²SCAN", "program": "our DFT code", "energy_above_hull_meV_per_atom": 1, "magnetic_order": "none"}, "notes_on_the_results": {"notes": ["Charges from +1 to −1 were calculated, in a supercell of 57 atoms whose images lie 10.0 Å apart. There, at one mean-value k-point, away from Γ, VASP relaxed eleven defect structures with PBEsol, and then, with r²SCAN, the best at each charge that the defect held. A relaxation stops, often at its first step in the second functional, once it is predicted to gain under 4 meV more in the first or 8 meV in the second, and that gain is counted. One that runs out of steps may have up to 50 meV left. The size correction (after Kumagai and Oba) uses a static permittivity of 17 to 35 by axis. Of three sites it is on the one that is lowest at a charge of −1, by 0.02 and 0.22 eV in PBEsol. Its other charges were started only there, and on another site its levels may differ. Of the four sites that Ba has, only three were calculated.", "Aligned by the mean electrostatic potential, HSE06's valence-band top lies 0.80 eV below r²SCAN's, and its conduction-band bottom 0.33 eV above r²SCAN's, whose gap is 3.31 eV with the supercell's settings. These values leave out spin–orbit coupling, which narrows the ground state's gap by 0.02 eV. Unless it is said below, a deep level stays put while those edges move, so its depth changes by that edge's shift.", "At the level (0/−1) the hole is localised on a single O (one with 3 Ba, 1 K and 1 Te neighbours). Its energy is taken from the orbital that it empties, in the distorted cell with that orbital filled, since r²SCAN would spread it out, and moves with the valence-band top from r²SCAN to HSE06. It isn't known whether the defect can turn positive, since no starting structure put a second hole into the first one's distortion.", "At a charge of −1, it has 12 O at 2.79 to 3.30 Å, where Ba had 12 O at 2.73 to 3.34 Å. At a charge of 0 the defect has the localised hole. 70% of its orbital is on one O, with 14% on another O nearby. The first O's bond to Te, of 1.86 Å, lengthens by 0.08 Å, its 3 bonds to Ba, of 2.70 to 2.86 Å, lengthen by between 0.05 and 0.22 Å, and its bond to K, of 2.79 Å, lengthens by 0.03 Å.", "At a charge of +1 it or the atoms near it can rearrange, but the best such structure that was found misses being stable by 0.53 eV where it comes nearest: it has 12 O at 2.63 to 3.09 Å, where Ba had 9 O at 2.73 to 2.96 Å, and lies 0.3 Å off the site, and 2 O atoms have moved 0.7 Å off their sites, and two O have formed a bond of 1.56 Å.", "These energies put the crystal 1 meV per atom above its competing phases of other formulas, which is within the functional's error, so it is taken as level with them, which narrows the chemical potentials' range or fixes them.", "At a charge of 0 the defect can capture an electron from the conduction-band bottom, which frees 3.52 eV. The atoms then move, by 2.4 amu^½ Å in mass-weighted distance, and give 1.11 eV to phonons, so the emission peaks at 2.41 eV. Of that relaxation, 0.40 eV is the correction for the cell's size, mostly for the ions' polarisation beyond it. The motion and its forces are only those within the cell. By the forces that set off that motion, the phonons' mean energy is 55 meV, and so the Huang–Rhys factor is 20. That makes the band 0.58 eV wide at half its height in the cold, and 0.65 eV at 300 K. The two states' parabolas cross 1.3 eV up, which is the classical barrier to capture without light. Any error in HSE06's gap passes into these energies. Stiff modes rule the phonons' mean energy, so the Huang–Rhys factor is a lower bound. The electron is taken from its band's edge, though by this method it first traps itself in this crystal, by 1.24 eV, which would lower the zero-phonon line by as much. In our tests in GaN, this method's emission peaks were 0.15 to 0.9 eV too low.", "By this method a hole also traps itself in the perfect crystal, by 0.74 eV, so no more than the rest of its depth binds it to the defect.", "O₂ is taken as no richer than at 1000 K and 1 bar, and all else is at 0 K. With the Fermi level less than 1.86 eV below the conduction-band bottom its energy is below zero, so it would form until it had pushed the Fermi level back."]}, "run_times": {"this_property": ["Our DFT code, r²SCAN single point (19 atoms, 32 k-points): 12 s on 4 vCPUs (AMD EPYC).", "Our DFT code, HSE06 single point with band energies (19 atoms, 25 k-points, bands at 3 k-points): 44 s on 16 vCPUs (AMD EPYC).", "Our DFT code, r²SCAN single point with band energies (19 atoms, 64 k-points, bands at 4 k-points): 14 s on 4 vCPUs (AMD EPYC).", "Our DFT code, r²SCAN DFPT Γ-point phonons, permittivity and Born charges with their ground state (19 atoms, 32 k-points, further k-points of its own for the field's response): 43 s on 16 vCPUs (AMD EPYC).", "pydefect, finite-size charge corrections, 16 runs: 2 to 4 s each on 4 vCPUs (Intel Xeon), summing to 36 s.", "Its runs, timed or not, include those on the perfect crystal, and any on an element, but not those behind its hull of competing phases."]}}